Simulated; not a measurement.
{"formula": "Gd(SeO4)Cl", "space_group": "C2/m", "property": "electric field gradients and quadrupole couplings", "method": {"name": "r²SCAN", "program": "dft", "known_error": "In our tests on 74 crystals, none a known magnet or with a U, 83 quadrupole couplings lay typically 10% from the measured ones, but small ones can be far off, and in four salts with nearly degenerate d orbitals Fe's Mössbauer splittings were mostly 1.6 to 3 times too large."}, "notes": ["The gradients are for atoms at rest. Vzz is the tensor's principal value of largest size. A coupling is the size of eQVzz/h, for the isotope's tabulated quadrupole moment Q (Stone, IAEA, INDC(NDS)-0833, 2021). A site's number counts its element's sites in the structure's order.", "Spin–orbit coupling is left out, which can move the gradients at and beside Gd. In our tests it moved some heavy elements' by next to nothing, and Bi's in Bi₂Se₃ by over half.", "The gradient at Gd is less sure than the known error says: in our tests on three metals, Gd's was 0.4 to 1.6 times the measured one.", "The gradients are those of the magnetic state, whose order, uneven filling of the orbitals or slight distortion can give a site a gradient or an asymmetry that the structure's symmetry forbids. Where it makes a site's atoms differ, the largest is given. An NQR line leaves out the hyperfine field of that order, which would split it.", "The remaining notes are on the crystal's structure and ground state.", "The gap in r²SCAN is typically 20 to 30% too narrow, by our tests.", "r²SCAN can choose the wrong magnetic order, or give one to a crystal that really has none."], "caution": "Some of these results are doubtful; see the notes after them.", "structure": {"cell": {"a": 9.983, "b": 7.155, "c": 6.672, "beta": 104.46}, "sites": [["Gd", "4i", 0.2233, 0, 0.1293], ["Se", "4i", 0.364, 0, 0.7318], ["Cl", "4i", 0.0214, 0, 0.7647], ["O", "4i", 0.2777, 0, 0.492], ["O", "4i", 0.4706, 0, 0.2422], ["O", "8j", 0.1856, 0.3235, 0.14]], "relaxed_in": "r²SCAN", "starting_structure": "a calculated one from the Open Quantum Materials Database"}, "values": {"sites": {"Gd": {"Vzz_1e21_V_per_m2": -1.67, "asymmetry": 0.73, "isotope": "155Gd", "quadrupole_coupling_size_MHz": 51.2, "highest_NQR_line_MHz": 27.8}, "Se": {"Vzz_1e21_V_per_m2": -3.89, "asymmetry": 1.0}, "Cl": {"Vzz_1e21_V_per_m2": 4.23, "asymmetry": 0.59, "Vzz_axis": "at 38° to its shortest bond (to Gd)", "isotope": "35Cl", "quadrupole_coupling_size_MHz": 8.36, "highest_NQR_line_MHz": 4.42}, "O1": {"Vzz_1e21_V_per_m2": 18.1, "asymmetry": 0.17, "isotope": "17O", "quadrupole_coupling_size_MHz": 11.2, "highest_NQR_line_MHz": 3.35}, "O2": {"Vzz_1e21_V_per_m2": 18.3, "asymmetry": 0.1, "isotope": "17O", "quadrupole_coupling_size_MHz": 11.3, "highest_NQR_line_MHz": 3.39}, "O3": {"Vzz_1e21_V_per_m2": 17.1, "asymmetry": 0.21, "isotope": "17O", "quadrupole_coupling_size_MHz": 10.6, "highest_NQR_line_MHz": 3.14}}}, "ground_state": {"method": "r²SCAN", "program": "dft", "energy_above_hull_meV_per_atom": 0, "magnetic_order": "ferromagnetic", "kind_of_order_is_decided_in_this_method": false}, "notes_on_the_results": {"notes": ["By Löwdin's projections, Cl's p orbital along the axis of Vzz holds 1.76 electrons, and the two across it 1.86 each on average. These counts move charge from anions to cations, so they compare only between sites with like neighbours, and to about 0.03 electron. In our tests an imbalance of under 0.2 electron followed the gradient poorly.", "Where the asymmetry is near 1, Vzz's sign and axis say little.", "The remaining notes are on the crystal's structure and ground state.", "The magnetic order is undecided, since the lowest states are too close to rank with confidence.", "The gap depends on the order: in r²SCAN and on the same k-points, another state, with opposed spins and no net moment, has a gap that is 0.10 eV wider."]}, "run_times": {"this_property": ["r²SCAN single point with electric field gradients (14 atoms, 180 k-points, spin-polarised): 34 s on 16 vCPUs (Intel Xeon).", "r²SCAN single point (14 atoms, 180 k-points, spin-polarised): 46 s on 16 vCPUs (Intel Xeon).", "Together these used 21 vCPU-minutes."]}}